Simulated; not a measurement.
{"formula": "Zn3BeTe4", "space_group": "P-43m", "property": "point defect", "of": {"defect": "interstitial Te"}, "method": {"name": "r²SCAN+rVV10 supercell at one k-point, searched from several starting structures in PBEsol, corrected for its size, and set against HSE06's band edges", "program": "VASP 6.6.1, with our DFT code for the band edges and the permittivity, and pydefect 0.10.1 for the correction"}, "notes": ["Charges from +4 to −2 were calculated, in a supercell of 48 atoms whose images lie 10.3 Å apart. There, at one mean-value k-point, away from Γ, VASP relaxed 24 defect structures with PBEsol, and then, with r²SCAN+rVV10, the best at each charge that the defect held. A relaxation stops, often at its first step in the second functional, once it is predicted to gain under 4 meV more in the first or 8 meV in the second, and that gain is counted. One that runs out of steps may have up to 50 meV left. The size correction (after Kumagai and Oba) uses a static permittivity of 9.8.", "The remaining notes are on the crystal's structure and ground state.", "The gap in r²SCAN+rVV10 is typically 20 to 30% too narrow, by our tests.", "With spin–orbit coupling a gap in r²SCAN+rVV10 is usually too narrow, so it needn't be nearer the real one than the gap without."], "caution": "Some of these results are doubtful; see the notes after them.", "values": {"host_band_gap_eV": 2.78, "stable_charges": [1, 0, -2], "transition_levels": [{"charges": "+1/0", "above_valence_band_eV": 0.34, "below_conduction_band_eV": 2.44}, {"charges": "0/-2", "above_valence_band_eV": 2.07, "below_conduction_band_eV": 0.71}], "formation_energy_with_fermi_level_at_valence_band_top_eV": {"+2": 2.53, "+1": 2.45, "0": 2.79, "-1": 5.07, "-2": 6.93}, "formation_energy_with_fermi_level_in_mid_gap_eV": 2.79, "growth_for_these_energies": {"favours_the_defect": "most", "chemical_potentials_from_elements_at_0_K_eV": {"Te": 0.0}, "in_equilibrium_with": ["the phases into which the crystal would decompose, in its place", "elemental Te"]}, "opposite_growth": {"chemical_potentials_from_elements_at_0_K_eV": {"Te": -0.92}, "in_equilibrium_with": ["the phases into which the crystal would decompose, in its place", "elemental Be", "solid BeTe from the Materials Project"], "adds_to_formation_energy_eV": 0.92}, "unpaired_electrons": {"+1": 1, "0": 0, "-2": 0}, "capture_of_a_carrier": {"charge_before": -2, "captures": "hole", "zero_phonon_line_eV": 1.87, "relaxation_energy_eV": 0.61, "mean_phonon_energy_meV": 13, "huang_rhys_factor": 45.7, "classical_barrier_to_nonradiative_capture_eV": 0.65, "emission_peak_if_radiative_eV": 1.26, "emission_width_at_300_K_eV": 0.42}}, "structure": {"cell": {"a": 5.972}, "sites": [["Zn", "3c", 0, 0.5, 0.5], ["Be", "1a", 0, 0, 0], ["Te", "4e", 0.2393, 0.2393, 0.2393]], "relaxed_in": "r²SCAN+rVV10", "starting_structure": "a calculated one, made by putting other elements into a structure from the Materials Project or the Crystallography Open Database and relaxing it with the learned potential PET-OMat"}, "ground_state": {"method": "r²SCAN+rVV10", "program": "our DFT code", "energy_above_hull_meV_per_atom": 12, "magnetic_order": "none"}, "notes_on_the_results": {"notes": ["Aligned by the mean electrostatic potential, HSE06's valence-band top lies 0.26 eV below r²SCAN+rVV10's, and its conduction-band bottom 0.24 eV above r²SCAN+rVV10's, whose gap is 2.28 eV with the supercell's settings. These values leave out spin–orbit coupling, which narrows the ground state's gap by 0.28 eV. Unless it is said below, a deep level stays put while those edges move, so its depth changes by that edge's shift.", "The level (0/−2) takes more than one electron at once (negative U), and there the charge −1 lies 0.21 eV higher.", "At a charge of −2, it has 4 Zn at 2.54 to 3.01 Å, and 3 Te atoms have moved 0.6 to 0.8 Å away from it. At a charge of 0, it has 1 Be at 2.29 Å, 1 Te at 2.71 Å and 1 Zn at 3.00 Å, and one Te atom has moved 1.4 Å away from it. At a charge of +1, with one unpaired electron and 46% of the atoms' spin on one Te, it has 1 Be at 2.33 Å, 1 Te at 2.67 Å and 1 Zn at 3.10 Å, and one Te atom has moved 1.4 Å away from it.", "At a charge of +2 it or the atoms near it can rearrange, but the best such structure that was found misses being stable by 0.07 eV where it comes nearest: it has 1 Zn at 2.54 Å and 2 Te at 2.73 Å, and one Zn atom has moved 1.4 Å away from it.", "These energies put the crystal 12 meV per atom above its competing phases of other formulas, which is within the functional's error, so it is taken as level with them, which narrows the chemical potentials' range or fixes them.", "At a charge of −2 the defect can capture a hole from the valence-band top, which frees 1.87 eV. The atoms then move, by 13.5 amu^½ Å in mass-weighted distance, and give 0.61 eV to phonons, so the emission peaks at 1.26 eV. Of that relaxation, 0.04 eV is the correction for the cell's size, mostly for the ions' polarisation beyond it. The motion and its forces are only those within the cell. By the forces that set off that motion, the phonons' mean energy is 13 meV, and so the Huang–Rhys factor is 46. That makes the band 0.21 eV wide at half its height in the cold, and 0.42 eV at 300 K. The two states' parabolas cross 0.65 eV up, which is the classical barrier to capture without light. Any error in HSE06's gap passes into these energies. This capture is at the level (−1/−2), 1.87 eV above the valence-band top and 0.91 eV below the conduction-band bottom. That isn't among the levels above, since the state at a charge of −1 misses being stable by 0.21 eV where it comes nearest. In that state, with one unpaired electron and 50% of the atoms' spin on two Te, it has 3 Zn at 2.53 to 2.77 Å and 1 Te at 2.92 Å, and one Te atom has moved 1.0 Å away from it. Stiff modes rule the phonons' mean energy, so the Huang–Rhys factor is a lower bound. In our tests in GaN, this method's emission peaks were 0.15 to 0.9 eV too low.", "With the Fermi level at the valence-band top, the formation energy is 4.73 eV at a charge of +4 and 3.56 eV at +3. By these runs those charges are never stable, and in a larger cell the defect may not keep them.", "Each charge's spin was chosen at a k-point that splits degenerate levels, and in PBEsol unless another came close there, so a higher one may be the true one. Only its likeliest places were calculated, so a lower one may have been missed. Only the nearest neighbours are listed, so longer bonds may be left out. HSE06 often makes so wide a gap too narrow, by a few tenths of an eV or, in the widest, by over 2 eV, so levels may lie further from one edge or both than is given, and one just inside the true gap may be missed. The edges' error also passes into the formation energies of charged states, and of those with a shallow or localised carrier."], "on_the_method": {"known_error": "This sort of defect wasn't checked systematically, but donors' levels deeper than 0.1 eV were 0.4 eV from measured ones on average, and anion vacancies' 0.6 eV; formation energies were 0.5 eV off for Schottky and Frenkel pairs, nearly all in halides, and a like calculation of neutral oxygen vacancies was 0.8 eV off."}}, "run_times": {"this_property": ["Our DFT code, r²SCAN single point, 2 runs (8 atoms): 6 s (54 k-points) and 8 s (256 k-points) on 4 vCPUs (AMD EPYC).", "Our DFT code, r²SCAN single point with band energies, 2 runs (8 atoms, 54 k-points): 5 s (bands at 4 k-points) and 8 s (bands at 19 k-points) on 4 vCPUs (AMD EPYC).", "Our DFT code, HSE06 single point (8 atoms, 54 k-points): 18 s on 16 vCPUs (AMD EPYC).", "Our DFT code, r²SCAN single point with band energies (8 atoms, 5×5×5 k-mesh, bands at 4 k-points): 9 s on 4 vCPUs (AMD EPYC).", "Our DFT code, r²SCAN DFPT Γ-point phonons, permittivity and Born charges with their ground state (8 atoms, 5×5×5 k-mesh, further k-points of its own for the field's response): 93 s on 4 vCPUs (Intel Xeon Platinum 8124M).", "pydefect, finite-size charge corrections, 37 runs: 2 to 4 s each on 4 vCPUs, summing to 89 s.", "Its runs, timed or not, include those on the perfect crystal, and any on an element, but not those behind its hull of competing phases."]}}